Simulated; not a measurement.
{"formula": "MgCd2(PO4)2", "space_group": "P-1", "property": "orbital make-up of the electronic states", "method": {"name": "r²SCAN, with Löwdin's projections of the states", "program": "our DFT code", "known_error": "In our tests on 61 crystals, our DFT code and VASP agreed within 0.05 eV on a centre and 1 point on a share nine times in ten, but another choice of orbitals often changes a share by 10 to 60% of itself, and typically moves a centre by 0.1 eV, or by 0.3 for an early metal's d and 0.7 for a metal's p."}, "notes": ["Our DFT code projects the states on free atoms' orbitals, made orthogonal by Löwdin's method, and our own script averages over energy, so counts and shares are approximate.", "A shell's centre is the mean energy of the middle 80% of its filled states, over all its element's atoms, and its marks are the means around their 10% and 90% points. Its count includes its share of the bonds, so a formally empty shell has one too.", "What a shell has below the lowest energy that is counted, as in the 2s bands of N, O and F, is left out, so its count can be short.", "In our tests against measurement (in arXiv:1505.05245 and arXiv:2007.11150), r²SCAN put the d states of Zn and Cd 1.6 to 3.2 eV too high.", "Energies are from the valence-band top, and states are counted down to −12 eV, or −17 for Cd 4d. A shell may have gaps between its marks, so its centre is a mean and needn't be a level. Weight in a distant band can pull a mark far out, and the centre too.", "The shares of the highest filled and the lowest empty state are means over any states that are degenerate with them. Those within 0.3 eV can differ, since a flatter band nearby can outweigh that state.", "The remaining notes are on the crystal's structure and ground state.", "The gap in r²SCAN is typically 20 to 30% too narrow, by our tests."], "caution": "Some of these results are doubtful; see the notes after them.", "structure": {"cell": {"a": 4.832, "b": 5.586, "c": 6.66, "alpha": 74.23, "beta": 84.3, "gamma": 70.25}, "sites": [["Mg", "1a", 0, 0, 0], ["Cd", "2i", 0.2892, 0.284, 0.3212], ["P", "2i", 0.3704, 0.3205, 0.7908], ["O", "2i", 0.2099, 0.6036, 0.6714], ["O", "2i", 0.2249, 0.2369, 0.0031], ["O", "2i", 0.3111, 0.697, 0.1732], ["O", "2i", 0.3598, 0.1245, 0.6663]], "relaxed_in": "r²SCAN", "starting_structure": "a calculated one from the Open Quantum Materials Database"}, "values": {"filled_shells": {"Cd 4d": {"electrons_per_atom": 10.0, "centre_eV": -6.01, "lower_mark_eV": -6.7, "upper_mark_eV": -4.0}, "P 3p": {"electrons_per_atom": 1.0, "centre_eV": -4.82, "lower_mark_eV": -6.6, "upper_mark_eV": -2.7}, "O 2p": {"electrons_per_atom": 5.2, "centre_eV": -2.65, "lower_mark_eV": -6.3, "upper_mark_eV": -0.4}}, "shares_within_0.3_eV_of_the_valence_band_top_percent": {"O 2p": 94, "Cd 4d": 5, "the rest": 1}, "shares_within_0.3_eV_of_the_conduction_band_bottom_percent": {"O 2p": 5, "the rest": 94}, "shares_of_the_highest_filled_state_percent": {"O 2p": 91, "Cd 4d": 7, "the rest": 1}, "shares_of_the_lowest_empty_state_percent": {"O 2p": 3, "the rest": 97}}, "ground_state": {"method": "r²SCAN", "program": "our DFT code", "energy_above_hull_meV_per_atom": 32, "magnetic_order": "none"}, "notes_on_the_results": {"notes": ["The rest of the states lies in shells that aren't named, such as most elements' outer s, or in no orbital, as between the atoms. At the conduction-band bottom it is so large that the named shells are a poor description. Most metals' empty p shells aren't projected on, so their neighbours' counts and shares take in part of that weight."]}, "run_times": {"this_property": ["Our DFT code, r²SCAN single point with density of states (13 atoms, 120 k-points, 1,188-point k-mesh for the density of states): 38 s on 16 vCPUs (Intel Xeon)."]}}